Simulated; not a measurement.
{"title": "Diffusion of Ru through NbC, by C vacancies", "series": ["Guests in NbC, on the C site", "Ru in conducting carbides, on a non-metal's site"], "method": "Plane-wave PAW DFT in our DFT code, in a neutral periodic cell of the ideal crystal, of fixed size, at 0 K, with no zero-point energy or spin–orbit coupling. The learned potential PET-OMat-S 1.0 proposed starting structures, and gives none of the values. r²SCAN relaxed them with quicker settings: a 2×2×2 k-mesh, a smearing of 0.2 eV, coarser grids, larger cores for a host's late metals, and plane waves that fade out around 390 eV. r²SCAN's energies are single points at those structures, on a 5×5×5 mesh (interpolated from a coarser one) with that cutoff at 450 eV and a search for lower electronic and magnetic states, and are extrapolated from a smearing of 0.1 eV to none. PBEsol, RPBE and optB86b-vdW gave single points on the coarse mesh, with spin only where r²SCAN has moments and with those structures stretched to each one's own lattice, and take r²SCAN's correction for the mesh. HSE06 did likewise at r²SCAN's lattice, for r²SCAN's lowest form and highest saddle alone, though a hybrid on so coarse a mesh is unreliable in a conductor.", "search": "The potential found 10 forms and tried 81 paths between them. r²SCAN then made 20 relaxations, screened the saddles that could matter by single points, and made 14 climbing-image elastic bands, from bent starts. No saddle's vibrations were calculated. The search allows one vacancy, within 5.8 Å of the guest, and at most one host atom on a wrong site, so it leaves out clusters of vacancies. This is diffusion through the perfect lattice, while in a real film grain boundaries are often much faster.", "definitions": "The migration barrier is the highest saddle of the lowest path found on which the guest can travel without end, over the defect's lowest form. The pair has to travel as a whole, so the vacancy must also get round the guest, or leave it and come back. A binding energy is positive where the two attract. The activation energies are the highest saddle over the lone guest on its site, with and without the cost of making the vacancy, and hold at low temperature while few guests are paired. But where a vacancy costs less than the binding energy, most guests on these sites are paired in equilibrium, so the one with equilibrium vacancies counts from the pair, and equals the migration barrier. Clusters aren't allowed for. A guest that prefers another sort of site has to pay that difference too. A removed host atom goes to a reservoir at either of two limits. Each is where the host meets that pure element (body-centred cubic Nb; diamond) or, if that comes first, where the other element's vacancies cost nothing. Each method has its own limits, which are named as in r²SCAN. These are outer bounds, which ignore antisites, the host's other compounds and any that the guest would form. A relaxation volume is by how much the defect would swell a free crystal, and directions are on the conventional cell's three axes.", "known_errors": "Against measurements, the main method's activation energies with equilibrium vacancies, taken at a pure element's chemical potential or midway between the two and not at these records' narrower limits, were 51% off on average (2.25 eV, and at worst 101% too high, for Mo in MoSi₂) for 10 cases in TiC, ZrC, NbC, NiAl, MoSi₂, TiSi₂, CoSi₂ and TiN, and 9 were too high. That misses our mark for the values. The other functionals erred alike. The cell's size and the search's limits explain a part. The rest, which wasn't tested, is probably that real samples are off stoichiometry, and diffuse by clusters of defects or along boundaries. So diffusion in a real film may be many decades faster. The barrier wasn't checked apart from the other terms. In tests, a final mesh 1.6 times as dense moved 9 barriers by 0.01 eV on average (0.4% of their size, and 0.03 eV at most), and 21 vacancies' formation energies by 0.03 eV on average (1.4% of their size, and 0.13 eV at most). Cells of twice the size moved 14 barriers by 0.09 eV on average (3.0% of their size, and 0.39 eV at most), and 12 vacancies' formation energies by 0.07 eV on average (2.3% of their size, and 0.29 eV at most). VASP in our DFT code's place moved 7 barriers by 0.01 eV on average (0.3% of their size, and 0.02 eV at most), and 4 vacancies' formation energies by 0.01 eV on average (0.3% of their size, and 0.02 eV at most). The search can miss a lower path or form. Of 53 routes that a test searched again, twice as hard and with other potentials, 4 ended with a saddle or a resting form over 0.1 eV lower, and 2 with one that much higher, by up to 23% of the barrier. Binding energies are less sure in proportion. The denser mesh moved 7 of them by 0.03 eV on average (9% of their size, and 0.06 eV at most), and the larger cells moved 10 by 0.04 eV (10%, and 0.14 eV at most).", "host": {"name": "NbC", "structure": "rock salt", "space_group": "Fm-3m (225)", "r²SCAN lattice constants, Å": [4.482, 4.482, 4.482], "r²SCAN bulk modulus, GPa": 311, "supercell": "128 sites, at least 12.68 Å from their images", "formation energy, eV per atom": {"r²SCAN": -0.69, "PBEsol": -0.63, "RPBE": -0.61, "optB86b-vdW": -0.65}, "r²SCAN mean Bader charges, e": {"Nb": 1.85, "C": -1.85}}, "values": {"migration barrier, eV": {"r²SCAN": 2.45, "PBEsol": 2.41, "RPBE": 2.21, "optB86b-vdW": 2.43, "HSE06": 2.4}, "binding energy of the lowest pair, eV": {"r²SCAN": 0.01, "PBEsol": 0.04, "RPBE": 0.04, "optB86b-vdW": 0.03}, "activation energy at a fixed concentration of vacancies, eV": {"r²SCAN": 2.45, "PBEsol": 2.37, "RPBE": 2.17, "optB86b-vdW": 2.39}, "r²SCAN binding energy of a pair 5.49 Å apart, eV": 0.01, "the path's highest hop that moves the guest": {"in which": "the guest moves 1.78 Å", "its top over the lowest pair, eV": {"r²SCAN": 1.12, "PBEsol": 1.24, "RPBE": 1.02, "optB86b-vdW": 1.27}}, "directions": "That barrier is for travel in all three dimensions."}, "rates": {"about": "Each is log₁₀ of a rate in s⁻¹, as ν exp(−E/kT) with that functional's energy. ν is 15 THz, the frequency in a sine-shaped well of the limiting hop's r²SCAN height, length and mass. That leaves out the entropy and the number of equivalent hops, which can add two or more decades, and an error of 0.1 eV is 0.75 decades at 400 °C.", "one pair's passages over the highest saddle": {"100 °C": {"r²SCAN": -19.9, "PBEsol": -19.4, "RPBE": -16.7, "optB86b-vdW": -19.6}, "400 °C": {"r²SCAN": -5.2, "PBEsol": -4.9, "RPBE": -3.4, "optB86b-vdW": -5.0}, "800 °C": {"r²SCAN": 1.7, "PBEsol": 1.9, "RPBE": 2.8, "optB86b-vdW": 1.8}}}, "the lowest form, in r²SCAN": {"form": "The guest is on a site of C, 0.01 Å from its centre. Empty site: C (5.5 Å from the guest).", "guest's nearest atoms' distances, Å": {"Nb": [2.42, 2.42, 2.44, 2.44, 2.44, 2.44]}, "guest's Bader charge, e": -1.2, "guest's Bader volume, Å³": 17.0, "guest's moment, μB": 0.0, "relaxation volume, Å³": 12.0, "atoms around the guest (x y z from it, Å)": "Nb 0.02 -2.42 -0.01; Nb -2.42 0.02 -0.01; Nb 0.02 0.02 -2.44; Nb 2.44 0.00 -0.01; Nb 0.00 2.44 -0.01; Nb 0.03 0.03 2.44; C 0.01 -2.25 2.26; C -2.25 0.01 2.25; C -2.25 -2.25 -0.01; C 0.02 2.27 2.26; C 2.27 0.02 2.26; C 2.27 -2.25 -0.01; C 2.26 2.26 -0.01; C -2.26 2.27 -0.01; C 0.00 -2.26 -2.27; C -2.26 0.00 -2.27; C 2.27 0.00 -2.27; C 0.00 2.27 -2.27"}, "the highest saddle, in r²SCAN": {"on a hop in which": "an atom of C moves 1.92 Å", "that atom's nearest atoms' distances, Å": {"Nb": [2.03, 2.07, 2.12], "Ru": [2.05], "C": [2.49]}, "guest's nearest atoms' distances, Å": {"C": [2.05], "Nb": [2.4, 2.42, 2.42, 2.48, 2.5, 2.5]}, "guest's Bader charge, e": -0.95, "guest's Bader volume, Å³": 16.1, "guest's moment, μB": 0.0, "relaxation volume, Å³": 16.8, "atoms around the guest (x y z from it, Å)": "C 1.30 1.42 0.69; Nb -0.01 -0.08 -2.40; Nb 0.03 -0.13 2.42; Nb -2.42 -0.07 0.05; Nb -0.02 -2.48 0.01; Nb -0.22 2.49 -0.12; Nb 2.50 -0.19 0.00; C -0.04 2.22 -2.24; C 2.25 -0.07 -2.22; C -2.28 -0.07 -2.24; C -2.26 -0.05 2.27; C -2.33 2.21 0.01; C -0.01 -2.33 -2.24; C -0.01 -2.30 2.29; C -2.27 -2.33 0.02; C 2.25 -2.35 0.02; C 2.30 -0.15 2.35"}, "path": {"about": "Energies here are r²SCAN's with the quicker settings, over form A, which is the lowest with the final ones. These hops can be repeated without end, and each round advances the guest by 1.58 Å along [1 -1 0] on average.", "forms": {"A": {"energy, eV": 0.0, "form": "The guest is on a site of C, 0.01 Å from its centre. Empty site: C (5.5 Å from the guest)."}, "B": {"energy, eV": 0.32, "form": "The guest is on a site of C, 0.13 Å from its centre. Empty site: C (3.0 Å from the guest)."}, "C": {"energy, eV": 0.46, "form": "The guest lies off the sites, 0.85 Å from the nearest. Empty sites: C (0.9 Å from the guest), C (2.5 Å from the guest)."}, "D": {"energy, eV": 2.32, "form": "The guest is on a site of C, 0.1 Å from its centre. Empty or shared sites: C (3.2 Å from the guest), C (3.2 Å from the guest). An atom of C lies off the sites, 1.99 Å from the guest."}}, "hops": [{"from": "B", "to": "C", "in which": "the guest moves 0.75 Å", "top, eV": 0.49}, {"from": "C", "to": "D", "in which": "an atom of C moves 1.92 Å", "top, eV": 2.47}, {"from": "D", "to": "C", "in which": "an atom of C moves 1.92 Å", "top, eV": 2.47}, {"from": "C", "to": "C", "in which": "the guest moves 1.78 Å", "top, eV": 1.17}, {"from": "C", "to": "B", "in which": "the guest moves 0.75 Å", "top, eV": 0.49}]}, "notes_on_the_results": {"doubts": ["In PBEsol and RPBE, unlike r²SCAN, this ideal crystal would gain by forming vacancies or its elements at any chemical potentials, so they have no values at the limits. In PBEsol that may come only from a slight distortion of the perfect supercell."]}, "run_times": ["r²SCAN relaxation of the perfect supercell, in our DFT code (128 atoms): 99 s on 16 vCPUs (AMD EPYC).", "r²SCAN single points at the full cutoff, on the fine mesh with a search for lower electronic states, and on the coarse mesh, in our DFT code, 6 runs (127 to 128 atoms): 481 to 897 s each on 16 vCPUs (AMD EPYC).", "single points in PBEsol, RPBE, optB86b-vdW, in our DFT code, 4 runs (127 to 128 atoms): 107 to 544 s each on 8 vCPUs (AMD EPYC, Intel Xeon).", "relaxations of a reference crystal or molecule in each functional, in our DFT code, 8 runs (1 to 8 atoms): 4 to 13 s each on 8 vCPUs (AMD EPYC).", "a search for forms and paths with the learned potential PET-OMat-S 1.0, which only proposes structures (127 atoms): 774 s on 8 vCPUs (AMD EPYC).", "a stretch of the search for the lowest path, which is many r²SCAN relaxations and elastic bands, in our DFT code, 4 runs (127 atoms): 4 to 3,007 s each on 16 vCPUs (AMD EPYC).", "single points in HSE06, in our DFT code (127 atoms): 45 s on one H200.", "a search for single sites' forms with the learned potential PET-OMat-S 1.0, which only proposes structures, 2 runs (127 to 128 atoms): 68 to 370 s each on 4 vCPUs (AMD EPYC).", "r²SCAN relaxations of one site, in our DFT code, 2 runs (127 to 128 atoms): 92 to 334 s each on 8 vCPUs (AMD EPYC, Intel Xeon)."]}